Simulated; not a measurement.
{"formula": "HfTiS4", "space_group": "C2/m", "property": "lattice thermal conductivity", "of": {"temperature_K": 300}, "method": {"name": "the phonons' Boltzmann equation with three-phonon, four-phonon and isotope scattering, and wave-like tunnelling between branches, on forces from r²SCAN+rVV10", "program": "The DFT code, phono3py 4.13 and FourPhonon 1.3, with our own scripts for the force constants", "known_error": "In our test of r²SCAN+rVV10 near 300 K on 14 crystals of layers or chains, and none of molecules, it was typically a factor of 1.4 from the measured value, and mostly too high."}, "notes": ["Hf and Ti are ordered here on sites with like surroundings, over which a real sample may mix them at random. The conductivity is the ordered model's. Scattering by disorder is left out, so the disordered alloy's may be several times lower, above all where it mixes unlike masses.", "The conductivity is a mean over directions, for the perfect lattice as it is at 0 K, whether or not that survives to this temperature.", "The force constants were fitted to the forces in 244 randomly displaced supercells, with Born charges found by perturbation theory with r²SCAN.", "Across weak bonds the value is the least sure: in three layered crystals, other random supercells moved it by 11 to 24%, and the ratio of the best direction to the worst by up to 37%.", "The strongest bonds set the cubic forces' share, which says little of a loosely held atom.", "The carriers' medians are weighted by the heat that each mode carries, and that of the free path needn't be the product of the other two. These medians follow whichever modes still carry the heat, so more scattering can raise them.", "The carriers' speed along a direction is only its part that way, and the figures that name no direction are of the mean.", "Branches are counted from the lowest at each wavevector.", "The phonons' mesh has 2,090 wavevectors, and a listed mode's share of the heat is that of all its equivalent wavevectors together. The modes nearest Γ also stand for the longer waves that the mesh misses, so their shares, and those of the lowest frequencies, depend on the mesh.", "Tunnelling between branches is in the conductivity, and is left out of the shares of the heat and of the medians.", "An element's sites are numbered in the order in which the structure lists them.", "Wavevectors q are in the reciprocal axes of the conventional cell.", "The values leave out spin–orbit coupling."], "caution": "Some of these results are doubtful; see the notes after them.", "values": {"conductivity_W_per_m_K": 3.6, "conductivity_by_axis_W_per_m_K": {"a": 1.9, "b": 6.0, "c": 3.6}, "principal_conductivities_W_per_m_K": [1.3, 3.6, 6.0], "isotopically_pure_conductivity_W_per_m_K": 3.6, "conductivity_in_100_nm_grains_W_per_m_K": 2.5, "conductivity_by_axis_within_one_100_nm_grain_W_per_m_K": {"a": 1.1, "b": 4.3, "c": 2.4}, "frequency_below_which_heat_is_carried_in_100_nm_grains_cm-1": {"50%": 57, "90%": 159}, "percent_of_heat_by_the_lowest_three_branches_in_100_nm_grains": 64, "lattice_thermal_diffusivity_mm2_per_s": 2.0, "isochoric_heat_capacity_MJ_per_m3_K": 1.78, "heat_carriers": {"median_free_path_nm": 44, "median_speed_km_per_s": 2.8, "median_lifetime_ps": 14, "percent_of_heat_capacity_that_carries_half_the_heat": 0.88}, "heat_carriers_along_the_best_direction": {"median_speed_km_per_s": 2.8, "median_lifetime_ps": 9.6, "percent_of_heat_capacity_that_carries_half_the_heat": 0.81}, "heat_carriers_along_the_worst_direction": {"median_speed_km_per_s": 1.7, "median_lifetime_ps": 42, "percent_of_heat_capacity_that_carries_half_the_heat": 0.09}, "frequency_below_which_heat_is_carried_cm-1": {"50%": 41, "90%": 128}, "percent_of_heat_by_frequency_cm-1": {"0 to 20": 13, "20 to 40": 36, "40 to 60": 17, "60 to 80": 9, "80 to 100": 7, "100 to 120": 6, "120 to 140": 3, "140 to 160": 2, "160 to 180": 2, "over 180": 5}, "percent_of_heat_by_branch": {"1": 25, "2": 20, "3": 29, "4": 13, "5": 6, "6": 2, "7 to 18": 4}, "modes_that_carry_the_most_heat": [{"branch": 3, "at": "q = (0, 0, 1/11)", "equivalent_wavevectors": 2, "frequency_cm-1": 28, "speed_km_per_s": 5.5, "lifetime_ps": 57, "percent_of_heat": 3.1}, {"branch": 3, "at": "q = (1/5, 0, −1/11)", "equivalent_wavevectors": 2, "frequency_cm-1": 29, "speed_km_per_s": 5.5, "lifetime_ps": 45, "percent_of_heat": 2.5}, {"branch": 3, "at": "q = (1/5, 1/19, 0)", "equivalent_wavevectors": 4, "frequency_cm-1": 30, "speed_km_per_s": 5.2, "lifetime_ps": 26, "percent_of_heat": 2.1}, {"branch": 2, "at": "q = (1/5, 1/19, 0)", "equivalent_wavevectors": 4, "frequency_cm-1": 19, "speed_km_per_s": 3.0, "lifetime_ps": 74, "percent_of_heat": 2.1}, {"branch": 2, "at": "q = (0, 1/19, 0)", "equivalent_wavevectors": 2, "frequency_cm-1": 17, "speed_km_per_s": 3.4, "lifetime_ps": 100, "percent_of_heat": 2.0}, {"branch": 1, "at": "q = (1/5, 0, −1/11)", "equivalent_wavevectors": 2, "frequency_cm-1": 12, "speed_km_per_s": 2.3, "lifetime_ps": 150, "percent_of_heat": 1.5}, {"branch": 3, "at": "q = (1/5, 0, 1/11)", "equivalent_wavevectors": 2, "frequency_cm-1": 31, "speed_km_per_s": 4.5, "lifetime_ps": 51, "percent_of_heat": 1.4}, {"branch": 3, "at": "q = (0, 1/19, 0)", "equivalent_wavevectors": 2, "frequency_cm-1": 28, "speed_km_per_s": 5.5, "lifetime_ps": 26, "percent_of_heat": 1.4}], "heat_capacity_weighted_anharmonic_linewidth_percent_of_frequency": 7.2, "cubic_forces_at_classical_thermal_displacements_percent_of_harmonic": 17, "four_phonon_percent_of_heat_carrying_phonons_scattering": 14, "tunnelling_percent_of_conductivity": 7}, "structure": {"cell": {"a": 13.117, "b": 3.528, "c": 6.107, "beta": 117.63}, "sites": [["Hf", "2a", 0, 0, 0], ["Ti", "2d", 0, 0.5, 0.5], ["S", "4i", 0.1209, 0, 0.7768], ["S", "4i", 0.3764, 0, 0.6996]], "relaxed_in": "r²SCAN+rVV10", "starting_structure": "a calculated one from the Alexandria database"}, "ground_state": {"method": "r²SCAN+rVV10", "program": "dft", "energy_above_hull_meV_per_atom": 18, "magnetic_order": "none"}, "notes_on_the_results": {"notes": ["The direction of the lowest principal value lies 1° from the normal to b and c.", "The conductivity would be 25% higher without four-phonon scattering, and 3% lower in the relaxation-time approximation.", "Our own correction for the longest sound waves, which phono3py's mesh samples poorly, gives 10% of the conductivity.", "The grains' walls are taken to scatter every phonon. The conductivity in grains includes 0.26 W/(m K) of tunnelling, which was calculated again with the walls' scattering added to the modes' widths. The values by axis within one grain include tunnelling.", "Tunnelling isn't calculated again for the mean values without four-phonon scattering and with one isotope of each element, but is held at 0.26 W/(m K).", "By the fitted force constants, the lowest optical mode at Γ is 47 cm⁻¹, moving the atoms mostly along b, with 81% of its kinetic energy on Ti and 15% on S (14% on S1); and the lowest mode of the waves that double the cell, at the zone-boundary point q = (1, 0, 0), is 26 cm⁻¹, moving the atoms mostly along b, with 40% of its kinetic energy on Hf, 39% on Ti and 20% on S (14% on S2). Under 40 cm⁻¹ the fit can be off by tens of cm⁻¹, and can hide a weak instability. A mode can be low because its atoms are heavy, so these shares needn't show which atom is held most loosely.", "At 300 K its phonons are strongly damped. Heat then also shifts their frequencies, which is left out, and can change the value by a third or more.", "A separate calculation of its harmonic spectrum, by frozen waves, found no imaginary mode at its own wavevectors.", "The remaining notes are on the crystal's structure and ground state.", "At its size, the gap in r²SCAN+rVV10 is typically 20 to 40% too narrow, by our tests, and can be under half the real one."]}, "run_times": {"this_property": ["Drawing of randomly displaced supercells: 1 s on 4 vCPUs (AMD EPYC).", "r²SCAN+rVV10 single point, 140 runs: from 7 s (18 atoms, 12 k-points) to 26 s (30 atoms, 9 k-points) on 4 vCPUs (AMD EPYC), summing to 35 min.", "r²SCAN+rVV10 single point, 108 runs: from 6 s (30 atoms, 10 k-points) to 17 s (30 atoms, 32 k-points) on 16 vCPUs (AMD EPYC), summing to 16 min.", "r²SCAN DFPT permittivity and Born charges with their ground state (6 atoms, 288 k-points, 1,296-point k-mesh for the density and further k-points of its own for the field's response): 64 s on 16 vCPUs (AMD EPYC).", "phono3py and FourPhonon, phonon Boltzmann transport with three-phonon scattering and randomly sampled four-phonon processes, after a fit of force constants to given forces (6 atoms, 2,090 three-phonon q-points): 5.2 min on 16 vCPUs (AMD EPYC).", "Together these used 8.2 vCPU-hours."]}}